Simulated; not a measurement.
{"material": "amorphous P₀.₈Nb₀.₂O₂.₅ on GaN", "family": "amorphous insulators on GaN and silicon carbide", "design": {"channel": "GaN", "host": "P", "guest": "Nb", "share": 0.2, "nitrogen": 0}, "what": "one cell of amorphous P₀.₈Nb₀.₂O₂.₅", "formula": "Nb6O75P24", "method": "Quenched from the melt with the learned potential PET-MAD, which also gave the vibrations, and relaxed with its cell in r²SCAN (our DFT code). The gap with vibrations is from one snapshot, so its difference from the gap at rest is noisy. A gap is at Γ. It passes over one filled level for every 20 anions, and up to as many empty ones that are spread over fewer than ten atoms. The optical permittivity is from r²SCAN in VASP.", "check_against_measurements": {"summary": "Barriers for holes were compared with 18 photoemission values from three groups, mostly of simple oxides on GaN. A change of insulator within one group's values was 0.63 eV off, against 1.03 eV for predicting no change, but among the metal oxides alone it was hardly better than predicting no change. Barriers for electrons failed the same check (1.6 eV off, no better than no change), and oxynitrides, the interface's own dipole and the other properties are unchecked.", "properties": {"barrier for holes": {"bar": "missed, with an error in a change of 0.63 eV, where 0.5 was allowed and predicting no change gives 1.03", "least_change_taken_as_resolved": "0.65 eV"}}, "failed": {"barrier for electrons": "an error in a change of 1.63 eV, against a bar of 0.50 and 1.60 for predicting no change"}}, "known_limit": "Against 12 measured cases on GaN and SiC, ten of this method's conduction edges were within about 0.8 eV, as often high as low. MgO's was about 3 eV too low, and that of an oxide of Al and Ti 1.5 eV too high. So a change in the barrier for electrons between insulators was no better than predicting none.", "caveats": ["By our own rule, a cell is partly crystallised if its cations' strongest Bragg peak is over half a perfect crystal's. Glassy ones have 0.15 to 0.4 of it, and some lie between.", "The hybrid's gaps of these glasses can miss those of real films by about 2 eV either way. Silica's is 9.9 eV against a measured 8.9 (Afanas'ev and Stesmans, 2000), and MgO's barriers on GaN are 2.3 eV for holes and 0.1 for electrons, against a measured 1.2 and 2.8 (Supardan and colleagues, 2019)."], "quench_ps": 13.8, "partly_crystallised": false, "density_g_cm3": 2.47, "optical_permittivity_zz": 2.459, "gap_ev": {"r2scan": 3.049, "hse06": 4.145, "dielectric_dependent_pbe0": 6.387, "dielectric_dependent_pbe0_with_vibrations": 6.475}, "cations": {"Nb": {"anions_around": 6.167, "median_bond_angstrom": 2.042}, "P": {"anions_around": 4.0, "median_bond_angstrom": 1.55}}, "largest_force_left_ev_angstrom": 0.273, "structure_from_learned_potential": {"lattice_angstrom": [[12.298, 0.0, 0.0], [0.0, 12.298, 0.0], [0.0, 0.0, 12.298]], "sites_fractional": [["O", 0.2078, 0.3491, 0.695], ["O", 0.9331, 0.7472, 0.8263], ["O", 0.4647, 0.0307, 0.0584], ["O", 0.9038, 0.7573, 0.0373], ["O", 0.2779, 0.0381, 0.9589], ["O", 0.7606, 0.9949, 0.1705], ["O", 0.529, 0.1211, 0.7008], ["O", 0.7642, 0.8243, 0.8809], ["P", 0.0085, 0.2144, 0.2203], ["O", 0.6456, 0.441, 0.7809], ["P", 0.9584, 0.0686, 0.9206], ["O", 0.4772, 0.2365, 0.858], ["O", 0.6602, 0.6225, 0.8894], ["P", 0.9262, 0.7971, 0.1528], ["O", 0.6406, 0.7512, 0.1766], ["O", 0.803, 0.5906, 0.7709], ["P", 0.412, 0.7516, 0.6567], ["O", 0.1091, 0.6119, 0.8201], ["O", 0.4046, 0.9939, 0.2586], ["O", 0.0776, 0.2115, 0.7016], ["P", 0.6231, 0.5989, 0.3799], ["P", 0.5458, 0.782, 0.2539], ["P", 0.2668, 0.0542, 0.4414], ["O", 0.0516, 0.7569, 0.1767], ["O", 0.0862, 0.2026, 0.3118], ["O", 0.3043, 0.9451, 0.5054], ["P", 0.4547, 0.2878, 0.9787], ["O", 0.4417, 0.7791, 0.1871], ["O", 0.942, 0.9401, 0.8885], ["O", 0.1778, 0.9054, 0.6668], ["Nb", 0.3318, 0.763, 0.0701], ["O", 0.9281, 0.1056, 0.2263], ["O", 0.3724, 0.6193, 0.0026], ["O", 0.3395, 0.4718, 0.1298], ["O", 0.5525, 0.0298, 0.5227], ["O", 0.3589, 0.3497, 0.2902], ["Nb", 0.817, 0.6635, 0.9269], ["O", 0.5893, 0.135, 0.3125], ["O", 0.3574, 0.5201, 0.4285], ["Nb", 0.1932, 0.1645, 0.0207], ["O", 0.5157, 0.7511, 0.5759], ["O", 0.2311, 0.4771, 0.9536], ["O", 0.392, 0.8798, 0.6806], ["O", 0.5854, 0.4981, 0.4254], ["P", 0.3407, 0.4971, 0.0023], ["P", 0.1329, 0.6899, 0.1087], ["Nb", 0.516, 0.0356, 0.3665], ["O", 0.9548, 0.9236, 0.143], ["O", 0.6777, 0.6764, 0.478], ["O", 0.3723, 0.1135, 0.4228], ["P", 0.2881, 0.997, 0.2191], ["O", 0.2577, 0.3416, 0.4689], ["P", 0.1292, 0.2955, 0.7793], ["P", 0.5374, 0.1243, 0.8311], ["O", 0.6434, 0.1055, 0.8775], ["O", 0.0528, 0.3833, 0.827], ["O", 0.4471, 0.0306, 0.8524], ["O", 0.547, 0.2886, 0.0513], ["O", 0.6918, 0.1764, 0.5787], ["O", 0.3073, 0.7545, 0.5777], ["O", 0.5336, 0.6852, 0.3393], ["O", 0.0321, 0.3355, 0.5166], ["P", 0.8716, 0.026, 0.1468], ["Nb", 0.0702, 0.519, 0.9117], ["O", 0.2075, 0.3171, 0.1339], ["O", 0.4245, 0.4203, 0.9482], ["O", 0.0805, 0.0663, 0.9478], ["O", 0.564, 0.5621, 0.1407], ["O", 0.7589, 0.6161, 0.0807], ["O", 0.7983, 0.9282, 0.5113], ["P", 0.873, 0.8542, 0.8298], ["O", 0.5703, 0.8832, 0.3176], ["O", 0.2627, 0.8935, 0.1584], ["O", 0.1828, 0.1135, 0.5058], ["O", 0.1826, 0.2446, 0.8795], ["O", 0.0684, 0.1835, 0.1057], ["O", 0.6248, 0.6105, 0.6718], ["O", 0.4178, 0.6766, 0.7467], ["P", 0.2783, 0.8799, 0.6121], ["O", 0.8571, 0.9036, 0.7103], ["O", 0.2375, 0.6763, 0.1767], ["P", 0.685, 0.5517, 0.7858], ["O", 0.8574, 0.766, 0.2432], ["P", 0.7651, 0.9106, 0.6221], ["O", 0.7064, 0.7917, 0.6419], ["O", 0.8887, 0.0764, 0.0288], ["O", 0.7083, 0.5979, 0.2852], ["O", 0.9433, 0.3123, 0.1995], ["O", 0.2204, 0.0018, 0.3342], ["P", 0.6342, 0.7028, 0.5931], ["P", 0.3956, 0.9985, 0.9677], ["P", 0.2723, 0.3892, 0.2022], ["P", 0.6191, 0.0907, 0.6121], ["O", 0.2084, 0.4543, 0.2937], ["Nb", 0.1429, 0.2706, 0.5603], ["O", 0.2543, 0.0982, 0.1609], ["O", 0.0845, 0.586, 0.0669], ["O", 0.1832, 0.7588, 0.0125], ["O", 0.3464, 0.2385, 0.0103], ["O", 0.3829, 0.8667, 0.9673], ["P", 0.6658, 0.6199, 0.1585], ["O", 0.9185, 0.1417, 0.8374], ["P", 0.3014, 0.4246, 0.3884], ["O", 0.6769, 0.987, 0.6732], ["O", 0.919, 0.553, 0.938]]}, "structure_after_r2scan": {"lattice_angstrom": [[12.206, -0.418, 0.507], [-0.418, 11.979, -0.507], [0.507, -0.507, 11.551]], "sites_fractional": [["O", 0.2015, 0.3165, 0.7013], ["O", 0.9319, 0.7509, 0.8133], ["O", 0.4748, 0.0704, 0.0281], ["O", 0.873, 0.7507, 0.0347], ["O", 0.2834, 0.0376, 0.9505], ["O", 0.7294, 0.0386, 0.2458], ["O", 0.5862, 0.152, 0.6789], ["O", 0.747, 0.7997, 0.8728], ["P", 0.0237, 0.1741, 0.2896], ["O", 0.6669, 0.4077, 0.6912], ["P", 0.9503, 0.0643, 0.9648], ["O", 0.5071, 0.2601, 0.8498], ["O", 0.6593, 0.5568, 0.8706], ["P", 0.9049, 0.7699, 0.1585], ["O", 0.6441, 0.7351, 0.1818], ["O", 0.798, 0.5912, 0.7254], ["P", 0.3765, 0.7276, 0.6562], ["O", 0.1131, 0.5863, 0.7593], ["O", 0.4703, 0.0505, 0.2386], ["O", 0.0543, 0.1786, 0.7066], ["P", 0.5781, 0.5767, 0.3723], ["P", 0.5408, 0.7773, 0.261], ["P", 0.3334, 0.0622, 0.4725], ["O", 0.0369, 0.8086, 0.1427], ["O", 0.0791, 0.1582, 0.4013], ["O", 0.3367, 0.9359, 0.5118], ["P", 0.452, 0.3116, 0.9727], ["O", 0.4496, 0.7781, 0.1776], ["O", 0.9052, 0.9471, 0.9047], ["O", 0.1572, 0.8966, 0.6423], ["Nb", 0.3433, 0.7905, 0.063], ["O", 0.9267, 0.0693, 0.2972], ["O", 0.3712, 0.6387, 0.9843], ["O", 0.304, 0.496, 0.1164], ["O", 0.6692, 0.1026, 0.4827], ["O", 0.3336, 0.3759, 0.2745], ["Nb", 0.806, 0.6403, 0.9048], ["O", 0.6079, 0.2321, 0.3127], ["O", 0.3142, 0.5425, 0.4463], ["Nb", 0.1975, 0.1571, 0.0366], ["O", 0.4991, 0.7421, 0.588], ["O", 0.2286, 0.4879, 0.9222], ["O", 0.3538, 0.8551, 0.7049], ["O", 0.522, 0.4827, 0.4258], ["P", 0.3323, 0.5145, 0.9812], ["P", 0.1273, 0.7336, 0.0801], ["Nb", 0.5912, 0.0973, 0.3409], ["O", 0.858, 0.8885, 0.2048], ["O", 0.6536, 0.6533, 0.4652], ["O", 0.4523, 0.1034, 0.4611], ["P", 0.3495, 0.0443, 0.2197], ["O", 0.2287, 0.3413, 0.4635], ["P", 0.1151, 0.2654, 0.7882], ["P", 0.5632, 0.1456, 0.8153], ["O", 0.6566, 0.1183, 0.8734], ["O", 0.043, 0.3604, 0.8451], ["O", 0.4586, 0.0511, 0.8153], ["O", 0.5231, 0.3263, 0.0669], ["O", 0.8024, 0.1683, 0.6374], ["O", 0.2941, 0.7391, 0.5581], ["O", 0.5053, 0.6732, 0.3384], ["O", 0.0154, 0.3418, 0.5585], ["P", 0.8464, 0.0158, 0.2102], ["Nb", 0.072, 0.5198, 0.8789], ["O", 0.1818, 0.3189, 0.1226], ["O", 0.4225, 0.4361, 0.9311], ["O", 0.0694, 0.0449, 0.9836], ["O", 0.5293, 0.5632, 0.1086], ["O", 0.7413, 0.5828, 0.0612], ["O", 0.8265, 0.8898, 0.4882], ["P", 0.8593, 0.8476, 0.8258], ["O", 0.5639, 0.8809, 0.3344], ["O", 0.3131, 0.9317, 0.1559], ["O", 0.2536, 0.1251, 0.5495], ["O", 0.1587, 0.2177, 0.894], ["O", 0.0973, 0.1291, 0.1802], ["O", 0.5993, 0.5996, 0.6744], ["O", 0.3666, 0.6396, 0.7339], ["P", 0.2679, 0.8674, 0.6058], ["O", 0.8515, 0.9015, 0.7065], ["O", 0.2169, 0.7198, 0.1638], ["P", 0.6873, 0.5219, 0.739], ["O", 0.8809, 0.6889, 0.2439], ["P", 0.7732, 0.8937, 0.6045], ["O", 0.6963, 0.7818, 0.6349], ["O", 0.8793, 0.0589, 0.0898], ["O", 0.6627, 0.5556, 0.2648], ["O", 0.9762, 0.2799, 0.278], ["O", 0.2886, 0.037, 0.3472], ["P", 0.6124, 0.6903, 0.5922], ["P", 0.4078, 0.0141, 0.9395], ["P", 0.2444, 0.406, 0.194], ["P", 0.6982, 0.1135, 0.6084], ["O", 0.1742, 0.4635, 0.2996], ["Nb", 0.1112, 0.2475, 0.5539], ["O", 0.3026, 0.1389, 0.1676], ["O", 0.0754, 0.6239, 0.032], ["O", 0.1992, 0.7975, 0.9876], ["O", 0.3393, 0.2511, 0.9848], ["O", 0.4072, 0.8811, 0.9407], ["P", 0.6394, 0.599, 0.1399], ["O", 0.9233, 0.1625, 0.9123], ["P", 0.2668, 0.4385, 0.3942], ["O", 0.6861, 0.9814, 0.6414], ["O", 0.914, 0.5445, 0.9011]]}, "run_times": ["r²SCAN and HSE06 on the channel's crystal in our DFT code (4 atoms): 11 s on 16 vCPUs (Intel Xeon).", "melt, quench and vibrations of the glass with PET-MAD, 6 runs (105 atoms): 2,939 to 4,250 s each on 4 vCPUs (AMD EPYC).", "r²SCAN relaxation of the glass in our DFT code, 6 runs (105 atoms): 269 to 955 s each on 16 vCPUs (Intel Xeon).", "levels of the glass in our DFT code, once with HSE06 and twice with dielectric-dependent PBE0, 6 runs (105 atoms): 385 to 1,620 s each on 16 vCPUs (Intel Xeon).", "melt and quench of the insulator on the channel with PET-MAD, 10 runs (282 atoms): 523 to 1,828 s each on 16 vCPUs (AMD EPYC, Intel Xeon).", "r²SCAN relaxation of the stack in our DFT code, 10 runs (372 atoms): 819 to 1,743 s each on 16 vCPUs (Intel Xeon)."]}